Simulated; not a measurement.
{"formula": "C10H9Cl2N3O5", "space_group": "P-1", "property": "effective masses", "method": {"name": "r²SCAN+rVV10 without spin–orbit coupling or phonons, as the bare bands' conductivity masses, averaged over each edge's carriers at 300 K", "program": "The DFT code and BoltzTraP2 26.3.1"}, "notes": ["A carrier's mass is the harmonic mean over directions.", "The distance to the next band is the least at one k-point, among the states within 0.1 eV of the edge.", "A density-of-states mass gives the effective density of states at 300 K, and can lie under the conductivity mass where a band isn't parabolic.", "Values are capped at 50 mₑ. A heavier mass is only rough, and the interpolation's noise can make it far too light.", "Coordinates of k are in the reciprocal axes of the conventional cell."], "caution": "The crystal's structure or ground state is in some doubt; see the notes after the results.", "values": {"electron_mass_mₑ": "over 50", "electron_masses_by_direction_mₑ": {"at 16° from [1−1−1]": "over 50", "at 20° from [111]": "over 50", "at 10° from [01−1]": "over 50"}, "electron_density_of_states_mass_mₑ": 18, "effective_density_of_conduction_states_at_300_K_per_cm3": 2e+21, "conduction_bottom_at": "near k = (0.31, 0.4, −0.13)", "distance_to_the_next_conduction_band_eV": 0.13, "hole_mass_mₑ": 9.7, "hole_masses_by_direction_mₑ": {"along [110]": 3.7, "at 20° from [1−10]": 29, "normal to the ab plane": "over 50"}, "hole_density_of_states_mass_mₑ": 9.5, "effective_density_of_valence_states_at_300_K_per_cm3": 7.3e+20, "valence_top_at": "zone-boundary point k = (0.5, 0, 0)", "distance_to_the_next_valence_band_eV": 0.12}, "structure": {"cell": {"a": 6.464, "b": 9.3, "c": 10.912, "alpha": 106.63, "beta": 105.81, "gamma": 101.07}, "sites": [["C", "2i", 0.0379, 0.3165, 0.4865], ["C", "2i", 0.0581, 0.746, 0.6555], ["C", "2i", 0.1699, 0.8981, 0.4913], ["C", "2i", 0.1968, 0.3183, 0.953], ["C", "2i", 0.2099, 0.8923, 0.7112], ["C", "2i", 0.2117, 0.4747, 0.9337], ["C", "2i", 0.2689, 0.3202, 0.0873], ["C", "2i", 0.295, 0.6138, 0.042], ["C", "2i", 0.3519, 0.4584, 0.2016], ["C", "2i", 0.3729, 0.6153, 0.1783], ["H", "2i", 0.0121, 0.6844, 0.7186], ["H", "2i", 0.0877, 0.3609, 0.7352], ["H", "2i", 0.1658, 0.4298, 0.5382], ["H", "2i", 0.1381, 0.9173, 0.3116], ["H", "2i", 0.2909, 0.9572, 0.8195], ["H", "2i", 0.3312, 0.0853, 0.4466], ["H", "2i", 0.3759, 0.0776, 0.6733], ["H", "2i", 0.4724, 0.6568, 0.4559], ["H", "2i", 0.4494, 0.3118, 0.3895], ["O", "2i", 0.1207, 0.2002, 0.847], ["O", "2i", 0.1431, 0.4707, 0.8086], ["O", "2i", 0.4127, 0.4673, 0.323], ["O", "2i", 0.4576, 0.7359, 0.2802], ["O", "2i", 0.4937, 0.2617, 0.4557], ["N", "2i", 0.0157, 0.7555, 0.4331], ["N", "2i", 0.2259, 0.9721, 0.4132], ["N", "2i", 0.2618, 0.9665, 0.6297], ["Cl", "2i", 0.2471, 0.1435, 0.1119], ["Cl", "2i", 0.311, 0.7909, 0.0193]], "relaxed_in": "r²SCAN+rVV10", "starting_structure": "a measured one from the Crystallography Open Database"}, "ground_state": {"method": "r²SCAN+rVV10", "program": "dft", "energy_above_hull_meV_per_atom": 270, "magnetic_order": "none"}, "notes_on_the_results": {"notes": ["The conduction band comes within 0.02 eV of its bottom at the zone-boundary point k = (0.5, 0, 0) too.", "Electrons, whose edge lies at a point near k = (0.31, 0.4, −0.13): 50.0 mₑ at 16° from [1−1−1], 60 at 20° from [111] and 780 at 10° from [01−1], with a harmonic mean of 79. Their band comes within 0.02 eV of that edge at the zone-boundary point k = (0.5, 0, 0), where the gap counts as direct. Their density-of-states mass, with all bands and valleys, is 18.4 mₑ. At the edge's own wavevector, the next band lies 0.21 eV higher. Among the states within 0.1 eV of the edge, that vertical distance falls to about 0.13 eV.", "Holes, whose edge lies at the zone-boundary point k = (0.5, 0, 0): 3.69 mₑ along [110], 28.8 at 20° from [1−10] and 450 normal to the ab plane, with a harmonic mean of 9.75. Their density-of-states mass, with all bands and valleys, is 9.48 mₑ. At the edge's own wavevector, the next band lies 0.31 eV lower. Among the states within 0.1 eV of the edge, that vertical distance falls to about 0.12 eV.", "The remaining notes are on the crystal's structure and ground state.", "Its volume ends 8% smaller than in the measured structure from which it began. The calculation leaves out thermal and zero-point expansion.", "In our tests on crystals of molecules, so narrow a gap in r²SCAN+rVV10 was typically 25 to 40% narrower than HSE06's, which may itself be too narrow."], "on_the_method": {"known_error": "We have no test on crystals of molecules or on bands as narrow as its electrons' and holes', whose masses depend strongly on the functional, and whose real carriers often hop as small polarons."}}, "run_times": {"this_property": ["r²SCAN+rVV10 single point with band energies, 5 runs (58 atoms, 24 k-points): from 18 s (bands at 1 k-point) to 99 s (bands at 296 k-points) on 16 vCPUs (Intel Xeon), summing to 5.3 min.", "BoltzTraP2, band interpolation and Boltzmann transport (58 atoms, 4 bands, 312 irreducible k-points): 2 s on 4 vCPUs (AMD EPYC).", "Together these used 85 vCPU-minutes."]}}